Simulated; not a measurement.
{"formula": "ScCuAuAl", "space_group": "F-43m", "property": "Bader charges", "method": {"name": "r²SCAN, with Bader's analysis of the density", "program": "our DFT code", "known_error": "In our tests on over 100 crystals, our DFT code's and VASP's mean charges of an element differed by 0.01 e in the median, and by about 0.3 e at most, in perchlorates, where our DFT code's match a calculation with all the electrons."}, "notes": ["A Bader charge is not an oxidation state: in a salt it's usually smaller, and in an alloy it also counts how the atoms share the space.", "Our own script averages the atoms' charges, and gives any maximum of the density on a bond between two like atoms of a non-metal or metalloid to those atoms.", "Electrons between the atoms, as in an electride, count as an atom's unless the density has a maximum there.", "The values leave out spin–orbit coupling."], "structure": {"cell": {"a": 6.369}, "sites": [["Sc", "4a", 0, 0, 0], ["Cu", "4c", 0.25, 0.25, 0.25], ["Au", "4d", 0.75, 0.75, 0.75], ["Al", "4b", 0.5, 0.5, 0.5]], "relaxed_in": "r²SCAN", "starting_structure": "a calculated one from the Alexandria database"}, "values": {"mean_charges_e": {"Sc": 1.58, "Cu": -0.7, "Au": -2.1, "Al": 1.21}, "mean_basin_volumes_Å3": {"Sc": 10.3, "Cu": 17.0, "Au": 26.9, "Al": 10.5}}, "ground_state": {"method": "r²SCAN", "program": "our DFT code", "energy_above_hull_meV_per_atom": 48, "magnetic_order": "none"}, "run_times": {"this_property": ["Our DFT code, r²SCAN single point with Bader charges (4 atoms, 15×15×15 k-mesh): 16 s on 4 vCPUs (AMD EPYC)."]}}